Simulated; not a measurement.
{"formula": "Y2CTe", "space_group": "R3m", "property": "optical response and colour of a metal", "method": {"name": "r²SCAN", "program": "dft", "known_error": "In our tests on 21 metals, its reflectance near 633 nm missed the measured one by 4 percentage points in the median, but by 19 to 28 in copper, TiN and AuAl₂, and in an earlier test by 38 in VN."}, "notes": ["The spectrum is that of independent particles, without local fields or spin–orbit coupling. The free electrons' damping isn't calculated, but taken as 0.1 eV. The transitions between bands are smeared by 0.1 eV, and their lifetimes, which would smooth peaks and dips, are left out.", "A reflectance is a flat surface's at normal incidence, and the colour is that of its mirror reflection in daylight. They and ε are means over polarisations. The film is free-standing and has that mean ε, and the sunlight is AM1.5G. The sphere is far smaller than the wavelength, and a value for a range is a mean over photon energy. The dip is the lowest clear local minimum from 390 to 750 nm, and its place is only rough."], "caution": "Some of these results are doubtful; see the notes after them.", "values": {"unscreened_plasma_energy_of_free_electrons_eV": null, "polarisation_of_plasmon_and_onset": "none, as they are those of the mean ε", "lowest_plasmon_eV": null, "interband_onset_eV": 0.57, "reflectance_percent": {"450 nm": 33, "550 nm": 30, "633 nm": 38, "650 nm": 37}, "permittivity_at_633_nm": {"ε1": 9.7, "ε2": 10}, "dip_in_reflectance": {"wavelength_nm": 520, "reflectance_percent": 28}, "interband_ε2": {"0.5 eV": 0.23, "0.75 eV": 5.3, "1 eV": 5.8, "1.25 eV": 6.7, "1.5 eV": 7.8, "2 eV": 10, "3 eV": 7.7, "5 eV": 9.2}, "colour_CIELAB": {"L*": 63, "a*": 9, "b*": -1, "C*": 9}, "sunlight_absorbed_by_an_opaque_piece_percent": 65, "daylight_through_a_10_nm_film_percent": 48, "width_of_hyperbolic_range_eV": 0.0, "absorption_of_a_small_sphere_in_water_um2_per_um3": {"400 to 700 nm": 9.0, "700 to 1350 nm": 3.4}, "mean_interband_ε2_from_800_to_2500_nm": 5.5}, "structure": {"cell": {"a": 3.83, "c": 21.195}, "sites": [["Y", "3a", 0, 0, 0], ["Y", "3a", 0, 0, 0.2087], ["C", "3a", 0, 0, 0.6028], ["Te", "3a", 0, 0, 0.7711]], "relaxed_in": "r²SCAN", "starting_structure": "a calculated one from the Alexandria database"}, "ground_state": {"method": "r²SCAN", "program": "dft", "energy_above_hull_meV_per_atom": 53, "magnetic_order": "none"}, "notes_on_the_results": {"notes": ["In this method it is a semimetal, whose few free carriers depend on how the Fermi level is smeared. Their plasma energy comes out about 0.4 eV (0.5 across c and 0.3 along c), which is too rough to count as a value, and the plasmon gets none either.", "Up to 8 eV, the mean ε₂ of the transitions between bands has local peaks of 10 at 2.0 eV, 11 at 3.9 eV and 8.8 at 6.6 eV. It first reaches 1 at 0.57 eV.", "At 633 nm, depending on the polarisation, it reflects 37% across c and 40% along c, a contrast of 3 points.", "Between 0.5 and 5 eV, a small sphere of it in water absorbs with its most prominent peak at 2.18 eV, where its cross-section for each volume is 11 μm² per μm³ and ε is 4.4 + 6.9i for the polarisation that absorbs most. By 5 eV that cross-section has risen further, to 40. The sphere's plasmon needs ε₁ near −3.5 and a small ε₂.", "From 6.44 eV to 6.80 eV, ε₁ is negative for one polarisation and positive for another. But to count as hyperbolic it has to be larger in size than ε₂ in both, and no such range is 0.05 eV wide. Within that stretch it comes nearest at 6.66 eV, where ε is 0.45 + 8.3i across c and −0.52 + 9.7i along c.", "The remaining notes are on the crystal's structure and ground state.", "The crystal lies 53 meV per atom above another structure of this formula, one from OQMD in space group P6_3/mmc.", "The ground state's bands, in r²SCAN, touch or overlap only slightly, and that functional can close a real gap.", "Spin–orbit coupling takes the ground state's density of states at the Fermi level from 0.04 to 0.07 per eV per atom."]}, "run_times": {"this_property": ["r²SCAN single point with independent-particle optics (4 atoms, 722 k-points, 361-point k-mesh for the optics, 57 bands, k·p interpolation between the k-points): 34 s on 4 vCPUs (Intel Xeon)."]}}